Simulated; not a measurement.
{"formula": "NaBrO3", "space_group": "P2_13", "property": "the elastic constants, and the bulk, shear and Young's moduli", "method": {"name": "small strains, starting from the crystal as relaxed in optB86b-vdW", "program": "VASP 6.6.1", "run_in": "optB86b-vdW", "as_run": ["VASP strained the relaxed crystal, in optB86b-vdW."], "in_general": "The cell is strained slightly along each independent direction, its atoms are relaxed, and the elastic constants are read from the stresses, in the ground state's own method and magnetic order. The moduli are Hill's means for a dense polycrystal at 0 K. They say how a perfect crystal gives at first, and nothing of when it yields or breaks. Our DFT code, VASP or ABINIT gives the forces and stresses, and our own scripts fit the constants to them. Outside our DFT code they also relax the atoms, and they correct VASP's stress for its cutoff."}, "notes": ["VASP strained the relaxed crystal, in optB86b-vdW."], "structure": {"cell": {"a": 6.684}, "sites": [["Na", "4a", 0.0769, 0.0769, 0.0769], ["Br", "4a", 0.4037, 0.4037, 0.4037], ["O", "12b", 0.008, 0.2169, 0.4]], "relaxed_in": "optB86b-vdW", "starting_structure": "a measured one from the Crystallography Open Database"}, "values": {"bulk_modulus_in_GPa": 32, "shear_modulus_in_GPa": 19, "Young's_modulus_in_GPa": 47}, "notes_on_the_results": {"notes": ["Elastic constants in GPa (atoms relaxed under strains of about 1%): C₁₁ = 62.2, C₁₂ = 16.5, C₄₄ = 16.8.", "A polycrystal, by Hill's mean: bulk modulus 31.8 GPa, shear modulus 19.0 GPa, Young's modulus 47.5 GPa, Poisson's ratio 0.25."]}, "run_times": {"this_calculation": ["The learned potential PET-OMat, finite-difference Hessian to precondition DFT's relaxation, 3 runs (20 atoms): 10 to 11 s each on 4 vCPUs (AMD EPYC), summing to 31 s.", "VASP, optB86b-vdW relaxation in a fixed cell for the elastic constants, 3 runs (20 atoms, 54 k-points): from 59 s (2 steps) to 3.9 min (4 steps) on 32 vCPUs, summing to 8.7 min.", "Together these used 4.7 vCPU-hours."]}}